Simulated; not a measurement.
{"fragment": "I", "formula": "I", "covered_by": "acac*, 5 in the cell, or 3.4 a nm²", "abbreviations": {"acac": "acetylacetonate, C5H7O2"}, "face": "CoSi₂(111)", "about": "Part of a network of reactions for the thermal atomic layer deposition of CoSi2 on itself. The slab was cut from the crystal at rev-vdW-DF2's lattice (a = 5.349 Å), and is 10.7 Å thick, with its lowest 50% of atoms held and Si outermost. In rev-vdW-DF2 it had the lowest surface energy of 18 endings of 9 low-index faces that aren't polar, each in its smallest cell, at chemical potentials midway between those of the film's equilibria with its two neighbouring solids. In rev-vdW-DF2's tests of this slab with Cl, CO and an adatom, a finer k-mesh than the energies' moved an energy of adsorption by up to 0.02 eV (1.6%), a wider cell (where the site was the same) by 0.01 eV (1.2%), and more held layers by 0.09 eV (7.5%), where the percentages are of those energies' mean size.", "method": "Plane-wave PAW DFT in our DFT code. rev-vdW-DF2 made the structures and vibrations, from starts that learned potentials proposed, and r²SCAN+rVV10, optB88-vdW and RPBE are single points on those structures. optB88-vdW is close kin to rev-vdW-DF2, so their agreement shows little. RPBE has no dispersion, so it binds large fragments too weakly, to the slab and to each other. A star marks what is adsorbed. Energies are electronic, with no zero-point energy unless they say so. PET-MAD ran with D3 dispersion. The slab is Co48Si96, with its lowest 72 atoms held, in a cell of 1.49 nm² by 30 Å, with a dipole correction. Its k-mesh is 2×2 shifted for structures and 3×3 shifted for energies, which are extrapolated from a Gaussian smearing of 0.2 eV. Each energy had a search for lower electronic states. rev-vdW-DF2's also tested for a magnet, and the other methods have spin only where it found one. In a bond or a structure the slab's atoms are marked (s) and the layer's (l), and z is from the slab's highest atom under the layer alone. Atoms count as bonded within 1.22 times the sum of their covalent radii plus 0.1 Å, and hollows of different stacking aren't told apart. Wavenumbers are with the slab held still, so by the reduced mass the stretch of a bond to one of its atoms is too low, by up to about half where that atom is much the lighter. The layer is held still too, so the stretch of a heavy atom's bond to one of its light atoms can be several times too low. The layer's copies are spectators, and whatever the equation names is added to them. Every structure has that same count, which stay whole on the slab but are arranged anew, and its energy is taken against the layer alone, as its own search arranged it, which needn't be the lowest way. What is added can squeeze the spectators into the rest of a small cell, which can cost more than on a wide face at this coverage. Only a metal atom that is added, bare or in a complex, may bond to spectators, and not if one of its ligands is their like. Any other bond to one counts as another species, and so as another step. Whether such a layer would form, or last at a process's temperature, isn't tested here.", "the_layer_alone_in_rev-vdW-DF2": {"copies_by_their_bonds": {"O to 1 Si (×2)": 5}}, "known_errors": ["Against 9 binding energies of H, O and small molecules on Ru, Rh and Ir, derived from measurements, the mean absolute error was 0.33 eV (29% of the mean size) in rev-vdW-DF2, 0.49 (43%) in r²SCAN+rVV10, 0.33 (29%) in optB88-vdW and 0.29 (25%) in RPBE. In rev-vdW-DF2, all of them were too strong. RPBE's error is mostly that of NH₃ and two alkanes, which it binds too weakly or not at all. In rev-vdW-DF2, 7 differences between them of over 0.2 eV (0.61 on average) were 25% off, and 100% had the right sign. So rev-vdW-DF2 missed our pass mark (0.2 eV and 25%, with differences under 50% off and 85% right in sign). Trends between faces are barely tested. No measured case had a halogen, a precursor or a large ligand, or was on Mo or a compound.", "That check is of clean faces. Among spectators only two values were checked, water's binding among O on Ru and CO's barrier to burning among O on Rh (with 0.44 of a layer, against the measured 0.5), and the mean absolute error was 0.18 eV (20% of the mean size) in rev-vdW-DF2, 0.33 (37%) in r²SCAN+rVV10, 0.18 (21%) in optB88-vdW and 0.27 (30%) in RPBE. These are too few for a pass.", "A lower arrangement may exist. A fragment that is no step's reactant has seldom had such a start.", "Of 161 random states and tops on covered faces, a search twice as long from another seed found one lower by over 0.1 eV for 29 (18%), by 1.12 eV at most, and only a higher one for 25. It found one for 1 of the 2 that had none.", "In 14 random cases with no spin in the narrower cells, VASP's r²SCAN+rVV10 gave the saddles' heights over their two ends within 0.008 eV of this program's on average (1.0% of their mean size), and 0.04 eV at worst."], "search": "The learned potential PET-MAD relaxed 68 starts, and then 32 changes to the lowest. Some were set aside, as two spectators came within bonding distance (1 start). Another learned potential relaxed the lowest again. DFT relaxed 4 of the proposed structures.", "reaction": "I(g) → I*", "its_energy_eV": {"covered": {"r²SCAN+rVV10": -4.15, "optB88-vdW": -2.5, "RPBE": -2.15, "signs": "agree"}, "clean": {"rev-vdW-DF2": -2.52, "r²SCAN+rVV10": -2.64, "optB88-vdW": -2.46, "RPBE": -1.97}}, "rise_from_the_clean_face_eV": {"rev-vdW-DF2": -0.48, "r²SCAN+rVV10": -1.52, "optB88-vdW": -0.04, "RPBE": -0.19, "range": "1.48 eV, 265% of their mean size (1.48 eV without RPBE)", "signs": "agree"}, "in_rev-vdW-DF2": {"bonded": "I to 1 Si", "bonded_on_the_clean_face": "I to 1 Co and 1 Si", "bonds_to_the_slab_Å": {"I1–Si(s)": [2.68]}, "bader_charge_e": -0.49, "work_function_eV": {"the_layer_alone": 2.62, "with_it": 2.49}, "moment_of_the_cell_μB": 0.41, "to_the_nearest_spectators_Å": ["I1–H(l) 2.87", "I1–H(l) 3.00", "I1–H(l) 3.09"], "structure_Å": "I1 0.00 0.00 2.44; Si(s) 0.29 -0.04 -0.22; H(l) 2.05 1.41 3.89; H(l) 0.13 -2.47 4.15; H(l) 0.13 2.76 3.83"}, "notes": ["Some of the clean face's values are from a cell of another width."], "notes_on_the_results": {"doubts": ["I*, with the layer, moves an atom of the slab by about 0.94 Å, so it doesn't simply lie on the face as that was cut."]}, "run_times": ["a search for a fragment's layers with the learned potential PET-MAD (270 atoms): 12,859 s on 16 vCPUs (AMD EPYC).", "anneals by molecular dynamics, and relaxations with a learned potential, and not DFT (214 atoms): 112 s on one shared H100.", "relaxations with a learned potential, and not DFT, 2 runs (214 to 215 atoms): 3 to 5 s each on one shared H100.", "rev-vdW-DF2 relaxation of a slab in our DFT code, 9 runs (214 to 215 atoms): 259 to 832 s each on 16 vCPUs (AMD EPYC, Intel Xeon).", "rev-vdW-DF2 single point on a slab in our DFT code, with a search for lower electronic states, 3 runs (214 to 215 atoms): 415 to 1,025 s each on 32 vCPUs (AMD EPYC, Intel Xeon).", "a search for a fragment's poses with the learned potential PET-MAD (145 atoms): 114 s on 16 vCPUs (Intel Xeon).", "a search for a fragment's poses among spectators with the learned potential PET-MAD (215 atoms): 1,882 s on 16 vCPUs (Intel Xeon).", "r²SCAN+rVV10 single point on a slab in our DFT code, with a search for lower electronic states, 2 runs (214 to 215 atoms): 353 to 595 s each on 32 vCPUs (Intel Xeon).", "optB88-vdW single point on a slab in our DFT code, with a search for lower electronic states, 2 runs (214 to 215 atoms): 65 to 697 s each on 32 vCPUs (AMD EPYC, Intel Xeon).", "RPBE single point on a slab in our DFT code, with a search for lower electronic states, 2 runs (214 to 215 atoms): 63 to 393 s each on 32 vCPUs (AMD EPYC).", "rev-vdW-DF2 single point on a slab in our DFT code, with a search for lower electronic states (214 atoms): 122 s on 16 vCPUs (Intel Xeon).", "rev-vdW-DF2 force constants of an adsorbate by finite differences in our DFT code (215 atoms): 254 s on 16 vCPUs (AMD EPYC)."]}